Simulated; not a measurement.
{"formula": "Na2SmTbSe4", "space_group": "P2/m", "property": "relaxed structure and formation energy", "method": {"name": "r²SCAN+rVV10", "program": "our DFT code"}, "notes": ["A learned potential took the relaxation's first steps, and DFT finished it. No distortion of lower symmetry was looked for, except any that an order of spins or orbitals brings, so the crystal may be unstable against one.", "The hull is built from a list of measured and predicted phases of these elements, in the same method. Most of those were relaxed by a learned potential and then loosely by DFT, which in a few left the potential's cell as it was.", "A label such as Na1 counts that element's sites, in the structure's order.", "The formation energy is relative to bcc Na, rhombohedral Sm, hcp Tb (taken without spin, though weak 5d moments would lower that metal by about 20 meV per atom in r²SCAN with 4f frozen) and trigonal Se.", "Our list of phases has no other structure of this formula, so none was compared.", "Sm and Tb are calculated as trivalent, with their 4f electrons held in the core, so those moments and levels are left out. Their PAW files are pslibrary's, regenerated with an added f projector that was set by agreement with VASP.", "Holding 4f in the core leaves false steps in formation energy from one lanthanide to the next. The energy above the hull mostly cancels these steps. A frozen 4f shell overstates the lanthanides' contraction. In our r²SCAN tests against measured cells, insulators' volumes were typically 2% too large with Pr or Nd and 1 to 2% too small with Dy to Tm, against 0.5% too large with Y, La or Lu. Sm's empty 4f level may really lie below the conduction band, and narrow the gap.", "The gap in r²SCAN+rVV10 is usually too narrow, unless a real 4f level lies inside it."], "structure": {"cell": {"a": 7.199, "b": 4.156, "c": 7.276, "beta": 109.25}, "sites": [["Na", "1a", 0, 0, 0], ["Na", "1e", 0.5, 0.5, 0], ["Sm", "1f", 0, 0.5, 0.5], ["Tb", "1g", 0.5, 0, 0.5], ["Se", "2m", 0.2491, 0, 0.7366], ["Se", "2n", 0.2587, 0.5, 0.2653]], "relaxed_in": "r²SCAN+rVV10", "before_relaxation": {"source": "a calculated one from the Alexandria database", "space_group": "P2/m", "cell": {"a": 7.27, "b": 4.198, "c": 7.422, "beta": 109.05}, "sites": [["Na", "1a", 0, 0, 0], ["Na", "1e", 0.5, 0.5, 0], ["Sm", "1f", 0, 0.5, 0.5], ["Tb", "1g", 0.5, 0, 0.5], ["Se", "2m", 0.2479, 0, 0.7328], ["Se", "2n", 0.2599, 0.5, 0.269]]}}, "values": {"formation_energy_eV_per_atom": -1.985, "energy_above_hull_meV_per_atom": 1, "band_gap_eV": 2.1, "gap_is_direct": true, "least_direct_gap_eV": 2.1, "density_g_per_cm3": 5.42, "volume_Å3_per_atom": 25.69, "magnetic_order_without_4f_moments": "none", "dimensions_of_bonding": 3, "is_polar": false, "nearest_neighbours_Å": {"Tb–Se": 2.88, "Sm–Se": 2.91, "Na–Se": 2.99}, "neighbours": {"Na1": "6 Se (4 at 3.02 and 2 at 3.03 Å) [NaSe₆ octahedron, angles 87 to 93°]", "Na2": "6 Se (2 at 2.99 and 4 at 3.00 Å) [NaSe₆ octahedron, angles 87 to 93°]", "Sm": "6 Se at 2.91 Å [SmSe₆ octahedron]", "Tb": "6 Se at 2.88 Å [TbSe₆ octahedron]", "Se1": "1 Tb at 2.88 Å, 2 Sm at 2.91 Å and 3 Na (2 at 3.00 and 1 at 3.03 Å)", "Se2": "2 Tb at 2.88 Å, 1 Sm at 2.91 Å and 3 Na (1 at 2.99 and 2 at 3.02 Å)"}, "lowest_mixture_of_other_formulas": [{"formula": "NaSmSe2", "space_group": "R-3m", "share_of_atoms": 0.5, "formation_energy_eV_per_atom": -1.978, "structure_is_from": "the Materials Project"}, {"formula": "NaTbSe2", "space_group": "R-3m", "share_of_atoms": 0.5, "formation_energy_eV_per_atom": -1.994, "structure_is_from": "the Materials Project"}], "energy_above_that_mixture_meV_per_atom": 1}, "notes_on_the_results": {"notes": ["Through its 6 Se, Na1 shares edges with 6 Na, 4 Sm and 2 Tb, and corners with 6 Tb. Through its 6 Se, Na2 shares edges with 6 Na, 2 Sm and 4 Tb, and corners with 6 Sm. Through its 6 Se, Sm shares edges with 6 Na, 2 Sm and 4 Tb, and corners with 6 Na. Through its 6 Se, Tb shares edges with 6 Na, 4 Sm and 2 Tb, and corners with 6 Na.", "No moments survive from a start with parallel spins.", "The band gap is direct, at Γ. The conduction bands are as low at the zone-boundary point k = (0.5, 0.5, −0.5), to within 0.01 eV. Here k is in the reciprocal axes of the conventional cell."], "on_the_method": {"known_error": "On compounds with a large volume per atom in our tests, it missed measured formation enthalpies by 0.06 eV per atom and volumes by 1.7% on average. Its competing phases and elements may have used any of our builds. Put on one zero, their energies agreed within 0.13 meV per atom in nine of ten, but about one magnetic run in fifty ended in another state."}}, "run_times": {"relaxation_and_ground_state": ["The learned potential PET-OMat, first guess at the structure, which DFT may not use (8 atoms): 9 s on 4 vCPUs (AMD EPYC).", "Our DFT code, r²SCAN+rVV10 single point, 2 runs (8 atoms): 25 s (200 k-points) and 33 s (50 k-points, spin-polarised) on 4 vCPUs (Intel Xeon).", "Our DFT code, r²SCAN+rVV10 relaxation (8 atoms, 50 k-points, 6 steps): 21 s on 4 vCPUs (Intel Xeon).", "Our DFT code, r²SCAN+rVV10 single point with band energies (8 atoms, 48 k-points, bands at 114 k-points): 14 s on 16 vCPUs (Intel Xeon).", "Our DFT code, r²SCAN+rVV10 single point with band energies (8 atoms, 48 k-points, bands at 10 k-points): 10 s on 4 vCPUs (Intel Xeon).", "Together these used 10 vCPU-minutes."]}}